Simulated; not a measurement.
{"formula": "Sr2PdIrO6", "space_group": "C2/m", "property": "altermagnetism and spin splitting", "method": {"name": "r²SCAN", "program": "dft", "known_error": "Its classing of a given order agreed with a second analysis for all 137 antiferromagnets in our tests, so it is as sure as the calculated order and structure."}, "notes": ["In the calculated order, spins are opposed in all of the Ir–Ir pairs at 5.04 Å and in none at 5.39 Å. The real crystal's pattern can be another.", "The values leave out spin–orbit coupling.", "The remaining notes are on the crystal's structure and ground state.", "With spin–orbit coupling a gap in r²SCAN is usually too narrow, so it needn't be nearer the real one than the gap without.", "The magnetic orders were compared without spin–orbit coupling, which is strong on Ir, and can change which is lowest.", "r²SCAN can choose the wrong magnetic order, or give one to a crystal that really has none."], "caution": "The crystal's structure or ground state is in some doubt; see the notes after the results.", "values": {"is_altermagnet": false, "largest_spin_moment_within_a_sphere_μB": 1.03}, "structure": {"cell": {"a": 10.557, "b": 5.388, "c": 5.042, "beta": 109.39}, "sites": [["Sr", "4i", 0.2284, 0, 0.7118], ["Pd", "2a", 0, 0, 0], ["Ir", "2d", 0, 0.5, 0.5], ["O", "4i", 0.326, 0, 0.2273], ["O", "8j", 0.0723, 0.2485, 0.3083]], "relaxed_in": "r²SCAN", "starting_structure": "a calculated one from the Alexandria database"}, "ground_state": {"method": "r²SCAN", "program": "dft", "energy_above_hull_meV_per_atom": 29, "magnetic_order": "antiferromagnetic"}, "notes_on_the_results": {"notes": ["It isn't an altermagnet, since a translation takes one spin's atoms to the other's, which makes the two spins' bands the same at every k-point. None of the orders that were searched is one.", "The remaining notes are on the crystal's structure and ground state.", "Without a U, the gap in r²SCAN of a compound with moments on an open d shell can be several times too narrow."]}}